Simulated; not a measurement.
{"fragment": "cyclo[CCHCHCHCH]", "formula": "C5H4", "face": "C54-TiSi₂(131)", "about": "Part of a network of reactions for the thermal atomic layer deposition of TiSi2 on itself. The slab was cut from the crystal at rev-vdW-DF2's lattice (a = 4.805, b = 8.267, c = 8.541 Å), and is 7.5 Å thick, with its lowest 50% of atoms held and Si and Ti outermost. In rev-vdW-DF2 its surface energy is 10% above that of the lowest face that was tried, (111), at chemical potentials midway between those of the film's equilibria with its two neighbouring solids. In rev-vdW-DF2's tests of this slab with Cl, CO and an adatom, a finer k-mesh than the energies' moved an energy of adsorption by up to 0.01 eV (0.8%), a wider cell (where the site was the same) by 0.008 eV (0.5%), and more held layers by 0.01 eV (0.7%), where the percentages are of those energies' mean size. By rev-vdW-DF2's static energies this ending would take up more Si even at the film's Si-poor limit, so a lone fragment here binds to a face that would probably be partly covered. The film is taken to be this form of the crystal, though it may grow in another, or be amorphous.", "method": "Plane-wave PAW DFT. rev-vdW-DF2 made the structures and vibrations, from starts that learned potentials proposed, and r²SCAN+rVV10, optB88-vdW and RPBE are single points on those structures. optB88-vdW is close kin to rev-vdW-DF2, so their agreement shows little, and RPBE has no dispersion, so it binds large fragments too weakly. A star marks what is adsorbed. Each fragment is alone in its cell on a clean face, where a film that grows is crowded and rough. Energies are electronic, with no zero-point energy unless they say so. The slab is Ti24Si48, with its lowest 36 atoms held, in a cell of 1.11 nm² by 25 Å, with a dipole correction. Its k-mesh is 2×2 shifted for structures and 3×3 shifted for energies, which are extrapolated from a Gaussian smearing of 0.2 eV. Each energy had a search for lower electronic states. rev-vdW-DF2's also tested for a magnet, and the other methods have spin only where it found one. Free molecules and solids were relaxed in rev-vdW-DF2 too, in cells and meshes of their own, and each method has one cutoff for them and the slab. Atoms count as bonded within 1.22 times the sum of their covalent radii plus 0.1 Å, and hollows of different stacking aren't told apart. Wavenumbers are with the slab held still, so by the reduced mass the stretch of a bond to one of its atoms is too low, by up to about half where that atom is much the lighter.", "search": "The learned potential PET-MAD relaxed 112 starts, which were made by docking it at random sites. It then tried 96 changes to the lowest. Another learned potential relaxed 144 more starts. DFT relaxed 3 of the proposed structures.", "known_errors": ["Against 9 binding energies of H, O and small molecules on Ru, Rh and Ir, derived from measurements, the mean absolute error was 0.33 eV (29% of the mean size) in rev-vdW-DF2, 0.49 (43%) in r²SCAN+rVV10, 0.33 (29%) in optB88-vdW and 0.29 (25%) in RPBE. In rev-vdW-DF2, all of them were too strong. RPBE's error is mostly that of NH₃ and two alkanes, which it binds too weakly or not at all. In rev-vdW-DF2, 7 differences between them of over 0.2 eV (0.61 on average) were 25% off, and 100% had the right sign. So rev-vdW-DF2 missed our pass mark (0.2 eV and 25%, with differences under 50% off and 85% right in sign). Trends between faces are barely tested. No measured case had a halogen, a precursor or a large ligand, or was on Mo or a compound.", "A random 75 early fragments were searched again, about three times as hard and from another seed. In rev-vdW-DF2 that found a state over 0.1 eV lower (3% of a mean formation energy) in 6 of them, by at most 0.8 eV. The larger ones among them had had about 50 to 65 starts on PET-MAD, where later ones have 112."], "first_starts_that_became_something_else_on_PET-MAD": {"cyclo[CCHCCHCH]* + H*": 1, "cyclo[CCCHCHCH]* + H*": 1}, "formation_energy_eV": {"reaction": "5 CH4(g) → cyclo[CCHCHCHCH]* + 8 H2(g)", "rev-vdW-DF2": 4.18, "r²SCAN+rVV10": 4.93, "optB88-vdW": 4.17, "RPBE": 5.82, "range": "1.65 eV, 35% of their mean size (0.76 eV without RPBE)", "signs": "agree"}, "in_rev-vdW-DF2": {"bonded": "C to 1 Si and 1 Ti; C to 1 Ti (×4)", "bonds_to_the_slab_Å": {"C1–Si(s)": [1.89], "C1–Ti(s)": [2.29], "C2–Ti(s)": [2.37], "C4–Ti(s)": [2.43], "C6–Ti(s)": [2.4], "C8–Ti(s)": [2.35]}, "own_bonds_Å": {"C1–C2": 1.43, "C2–H3": 1.09, "C2–C4": 1.42, "C4–H5": 1.09, "C4–C6": 1.42, "C6–H7": 1.09, "C1–C8": 1.45, "C6–C8": 1.42, "C8–H9": 1.09}, "bader_charge_e": -1.17, "bader_charges_e": {"C1": -0.8, "C2": -0.14, "H3": 0.03, "C4": -0.13, "H5": 0.05, "C6": -0.13, "H7": 0.05, "C8": -0.15, "H9": 0.06}, "work_function_eV": {"clean": 4.38, "with_it": 4.25}, "d_band_centre_of_the_bonded_atoms_when_clean_eV": 0.95, "largest_move_of_a_slab_atom_Å": 0.27, "wavenumbers_cm-1": "108 189 199 273 322 372 582 634 779 786 823 830 858 868 991 1025 1042 1117 1163 1285 1333 1386 1393 3107 3112 3128 3140", "poses_and_their_eV_above_it_on_the_structures_mesh": [["C to 1 Si and 1 Ti; C to 1 Ti (×4)", 0.0], ["C to 1 Si and 1 Ti; C to 1 Ti (×3); C to 2 Ti", 0.11], ["C to 1 Si and 2 Ti; C to 1 Ti (×2)", 0.77]], "structure_Å": "C1 0.00 0.00 1.60; C2 0.34 -1.36 1.92; H3 -0.34 -2.21 1.86; C4 1.67 -1.41 2.39; H5 2.20 -2.30 2.71; C6 2.18 -0.08 2.41; H7 3.17 0.22 2.75; C8 1.15 0.79 1.97; H9 1.20 1.87 1.97; Si(s) -1.07 0.63 0.18; Ti(s) 1.65 -0.56 0.11"}, "run_times": ["a search for a fragment's poses with the learned potential PET-MAD (81 atoms): 698 s on 16 vCPUs (AMD EPYC).", "relaxations with a learned potential, and not DFT (81 atoms): 15 s on one shared H100.", "rev-vdW-DF2 relaxation of a slab, 4 runs (72 to 81 atoms): 31 to 226 s each on 16 vCPUs (AMD EPYC, Intel Xeon).", "rev-vdW-DF2 single point on a slab, with a search for lower electronic states, 3 runs (72 to 81 atoms): 14 to 408 s each on 16 vCPUs (AMD EPYC, Intel Xeon).", "r²SCAN+rVV10 single point on a slab, with a search for lower electronic states, 2 runs (72 to 81 atoms): 104 to 241 s each on 16 vCPUs (AMD EPYC, Intel Xeon).", "optB88-vdW single point on a slab, with a search for lower electronic states, 2 runs (72 to 81 atoms): 31 to 58 s each on 16 vCPUs (AMD EPYC, Intel Xeon).", "RPBE single point on a slab, with a search for lower electronic states, 2 runs (72 to 81 atoms): 32 to 40 s each on 16 vCPUs (AMD EPYC, Intel Xeon).", "rev-vdW-DF2 force constants of an adsorbate by finite differences in the DFT code, 2 runs (81 atoms): 449 to 506 s each on 16 vCPUs (AMD EPYC, Intel Xeon)."]}